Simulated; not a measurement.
{"formula": "Fe2TiGa", "space_group": "Fm-3m", "property": "relaxed structure and formation energy", "method": {"name": "r²SCAN", "program": "dft", "known_error": "On magnetic metals in our tests, it missed measured formation enthalpies by 0.08 eV per atom and volumes by 2% on average."}, "notes": ["A learned potential took the relaxation's first steps, and DFT finished it. No distortion of lower symmetry was looked for, except any that an order of spins or orbitals brings, so the crystal may be unstable against one.", "The hull is built from a list of measured and predicted phases of these elements, in the same method. Most of those were relaxed by a learned potential and then loosely by DFT, which in a few left the potential's cell as it was.", "In our tests the cohesive energies of 22 transition metals missed by 0.4 eV per atom on average, and a compound carries its elements' errors in proportion.", "The states at the Fermi level are averaged over about 0.1 eV.", "Our list of phases has no other structure of this formula, so none was compared.", "r²SCAN puts the magnetic metals Cr, Fe and Co too low in energy beside many of their compounds, so one that has been made can seem unstable, most of all where that element is among its competing phases. In our tests, the formation energies of CoSb, Co₂P, Zr₂Co, HfCo₂, FeGe, FeSi and Cr₃Si lay about 0.1 to 0.2 eV per atom above measured ones, but those of Pt's alloys with Cr or Fe (CrPt₃, FePt, FePt₃ and Fe₃Pt) lay about as far below.", "r²SCAN can give a metal moments that are too large, or that the real one lacks, and can choose the wrong order."], "caution": "Some of these results are doubtful; see the notes after them.", "structure": {"cell": {"a": 5.962}, "sites": [["Fe", "8c", 0.25, 0.25, 0.25], ["Ti", "4a", 0, 0, 0], ["Ga", "4b", 0.5, 0.5, 0.5]], "relaxed_in": "r²SCAN", "before_relaxation": {"source": "a measured one from the Crystallography Open Database", "space_group": "Fm-3m", "cell": {"a": 5.854}, "sites": [["Fe", "8c", 0.25, 0.25, 0.25], ["Ti", "4a", 0, 0, 0], ["Ga", "4b", 0.5, 0.5, 0.5]]}}, "values": {"formation_energy_eV_per_atom": -0.187, "energy_above_hull_meV_per_atom": 103, "cohesive_energy_eV_per_atom": 4.4, "band_gap_eV": 0.0, "states_at_fermi_level_per_eV_per_atom": 1.41, "unenhanced_sommerfeld_coefficient_mJ_per_K2_per_mol_of_atoms": 3.32, "density_g_per_cm3": 7.19, "volume_Å3_per_atom": 13.24, "magnetic_order": "ferrimagnetic", "kind_of_order_is_decided_in_this_method": true, "net_moment_μB_per_formula_unit": 3.69, "dimensions_of_bonding": 3, "is_polar": false, "nearest_neighbours_Å": {"Fe–Ga": 2.58, "Fe–Ti": 2.58}, "neighbours": {"Fe": "4 Ti at 2.58 Å, 4 Ga at 2.58 Å and 6 Fe at 2.98 Å", "Ti": "8 Fe at 2.58 Å and 6 Ga at 2.98 Å", "Ga": "8 Fe at 2.58 Å and 6 Ti at 2.98 Å"}, "lowest_mixture_of_other_formulas": [{"formula": "Ti2Fe3Ga", "space_group": "P6_3/mmc", "share_of_atoms": 0.583, "formation_energy_eV_per_atom": -0.316, "structure_is_by_analogy": true}, {"formula": "Fe3Ga", "space_group": "Pm-3m", "share_of_atoms": 0.278, "formation_energy_eV_per_atom": -0.126, "structure_is_from": "the Materials Project"}, {"formula": "Ti2Ga3", "space_group": "P4/m", "share_of_atoms": 0.139, "formation_energy_eV_per_atom": -0.507, "structure_is_from": "the Materials Project"}], "energy_above_that_mixture_meV_per_atom": 103}, "measured": ["Measured at an unlisted temperature: a = 5.854 Å (Dopovidi Akademii Nauk Ukrains'koi RSR, page 1329, 1962; COD 1524873). The relaxed volume is 5.6% larger.", "Measured: volume 12.54 Å³/atom (diffraction)."], "notes_on_the_results": {"notes": ["Its volume ends 6% larger than in the measured structure from which it began, which is beyond the usual error.", "The formation energy is relative to ferromagnetic bcc Fe, ω-Ti (lower in r²SCAN than its usual form) and α-Ga."]}, "run_times": {"relaxation_and_ground_state": ["r²SCAN single point, 10 runs: from 3 s (4 atoms, 1,024 k-points, light settings) to 39 s (8 atoms, 512 k-points, spin-polarised, light settings) on 4 vCPUs, summing to 3.1 min.", "r²SCAN single point (8 atoms, 2,048 k-points, spin-polarised): 65 s on 16 vCPUs (AMD EPYC).", "r²SCAN relaxation, 2 runs (4 atoms, 9×9×9 k-mesh): 18 s (6 steps) and 61 s (spin-polarised, 7 steps) on 4 vCPUs (AMD EPYC).", "r²SCAN relaxation, 2 runs (spin-polarised): 31 s (4 atoms, 16×16×16 k-mesh, 4 steps) and 70 s (8 atoms, 392 k-points, 5 steps) on 16 vCPUs (AMD EPYC).", "r²SCAN single point with band energies (4 atoms, 16×16×16 k-mesh, bands at 145 k-points, spin-polarised): 66 s on 4 vCPUs (AMD EPYC).", "Together these used 66 vCPU-minutes."]}}